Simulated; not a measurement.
{"step": "CHCCO* → CHC* + CO*", "face": "Rh(100)", "about": "Part of a network of reactions for the thermal atomic layer deposition of Rh on itself. The slab was cut from the crystal at rev-vdW-DF2's lattice (a = 3.811 Å), and is 7.6 Å thick, with its lowest 60% of atoms held. In rev-vdW-DF2 its surface energy is 14% above that of the lowest face that was tried, (111). In rev-vdW-DF2's tests of this slab with Cl, CO and an adatom, a finer k-mesh than the energies' moved an energy of adsorption by up to 0.01 eV (0.6%), a wider cell (where the site was the same) by 0.007 eV (0.4%), and more held layers by 0.02 eV (1.1%), where the percentages are of those energies' mean size.", "method": "Plane-wave PAW DFT in our DFT code. rev-vdW-DF2 made the structures and vibrations, from starts that learned potentials proposed, and r²SCAN+rVV10, optB88-vdW and RPBE are single points on those structures. optB88-vdW is close kin to rev-vdW-DF2, so their agreement shows little, and RPBE has no dispersion, so it binds large fragments too weakly. A star marks what is adsorbed. Each fragment is alone in its cell on a clean face, where a film that grows is crowded and rough. Energies are electronic, with no zero-point energy unless they say so. The slab is Rh80, with its lowest 48 atoms held, in a cell of 1.16 nm² by 25 Å, with a dipole correction. Its k-mesh is 2×2 shifted for structures and 3×3 for energies, which are extrapolated from a Gaussian smearing of 0.2 eV. Each energy had a search for lower electronic states. rev-vdW-DF2's also tested for a magnet, and the other methods have spin only where it found one. Wavenumbers are with the slab held still, so by the reduced mass the stretch of a bond to one of its atoms is too low, by up to about half where that atom is much the lighter. Reactants and products are each at their lowest found, and apart, from runs that aren't among those timed here. Atoms count as bonded within 1.22 times the sum of their covalent radii plus 0.1 Å, and hollows of different stacking aren't told apart.", "search": "The learned potential PET-MAD began 18 scans and 40 guesses with the bonds half made, and refined the lowest, which it also tried at 24 other places. Another learned potential climbed from 32 copies of the lowest tops. DFT tried 2 of the lowest paths, and a lower one may exist. Moves between sites and conformers are taken to be faster than the step. One calculator jumped between all these structures, which is the likely cause of any warning on its trajectory's energy.", "known_errors": ["Against 15 barriers of small molecules on Ru, Rh, Ir and NiAl, derived from measurements (three are those of functionals that match molecular beams, one of them RPBE), the mean absolute error was 0.41 eV (46% of the mean size) in rev-vdW-DF2, 0.50 (55%) in r²SCAN+rVV10, 0.35 (39%) in optB88-vdW and 0.16 (18%) in RPBE. On average rev-vdW-DF2 put the 7 from the gas 0.56 eV (77%) too low, the 5 splittings on the surface 0.29 eV (31%) too low and the 3 recombinations 0.28 eV (22%) too high. In rev-vdW-DF2, 29 differences between them of over 0.2 eV (0.87 on average) were 58% off, and 86% had the right sign. So rev-vdW-DF2 missed our pass mark (0.2 eV and 25%, with differences under 50% off and 85% right in sign). RPBE met it. Trends between faces are barely tested. No measured case had a halogen, a precursor or a large ligand, or was on Mo or a silicide.", "A random 162 steps were searched again on PET-MAD alone, about three times as hard and from another seed. In rev-vdW-DF2 its top was over 0.1 eV lower (about 14% of a typical barrier) in 24, and that much higher in 11. Only 10 of the lower ones were converged saddles that lead to the products, and those were at most 0.5 eV lower.", "As a test of the program alone, VASP made r²SCAN+rVV10 single points on the same structures for 1099 steps of smaller fragments without spin. Its barriers differed from our DFT code's by a mean 0.004 eV (0.6% of their mean size), and by at most 0.03."], "outcome": "The top is a saddle that was converged on DFT's forces, with a negative curvature along its mode. DFT relaxations from its two sides gave the structures before and after it. Those could stop at 0.05 eV/Å, so either may be a shelf and no true minimum.", "top_above_the_reactants_eV": {"rev-vdW-DF2": 0.43, "r²SCAN+rVV10": 0.4, "optB88-vdW": 0.44, "RPBE": 0.41, "range": "0.04 eV, 10% of their mean size (0.04 eV without RPBE)"}, "reaction_energy_eV": {"rev-vdW-DF2": -0.96, "r²SCAN+rVV10": -1.1, "optB88-vdW": -0.93, "RPBE": -0.92, "range": "0.18 eV, 18% of their mean size (0.17 eV without RPBE)", "signs": "agree"}, "rates": {"about": "By transition-state theory, at kT/h over the highest in free energy of the top and the two sides, with no tunnelling, diffusion or count of equivalent paths. Where two fragments meet, a constant is per site, and is to be multiplied by both coverages. The adsorbate's atoms vibrate harmonically on a rigid slab, with imaginary modes and those under 50 cm⁻¹ raised to that, which understates the entropy of what is loosely bound.", "°C": [200, 300, 400], "forward": {"rev-vdW-DF2_zero_point_change_to_the_top_eV": -0.06, "rev-vdW-DF2_prefactor_over_the_top_at_300_°C_per_s": "1.6e+13", "log10_rate_constant_per_s": {"rev-vdW-DF2": [9.2, 10.0, 10.5], "r²SCAN+rVV10": [9.5, 10.2, 10.7], "optB88-vdW": [9.0, 9.8, 10.4], "RPBE": [9.4, 10.1, 10.6], "range": [0.5, 0.4, 0.3], "range_without_RPBE": [0.5, 0.4, 0.3]}}, "backward": {"rev-vdW-DF2_zero_point_change_to_the_top_eV": 0.0, "rev-vdW-DF2_prefactor_over_the_top_at_300_°C_per_s": "4.6e+12", "log10_rate_constant_per_s": {"rev-vdW-DF2": [-2.1, 0.5, 2.3], "r²SCAN+rVV10": [-3.4, -0.6, 1.4], "optB88-vdW": [-2.0, 0.5, 2.3], "RPBE": [-1.6, 0.9, 2.6], "range": [1.8, 1.5, 1.2], "range_without_RPBE": [1.4, 1.1, 0.9]}}}, "in_rev-vdW-DF2": {"apart": {"CHCCO*": "C to 2 Rh (×2); C to 1 Rh", "CHC*": "C to 4 Rh; C to 2 Rh", "CO*": "C to 2 Rh"}, "along_the_path": {"before": {"eV_against_the_top_on_the_structures_mesh": -0.4, "parting_C3–C4_Å": 1.42, "bonded": "C to 2 Rh (×2); C to 1 Rh"}, "top": {"eV_against_the_top_on_the_structures_mesh": 0.0, "parting_C3–C4_Å": 1.77, "bonded": "C to 2 Rh; C to 4 Rh; C to 1 Rh"}, "after": {"eV_against_the_top_on_the_structures_mesh": -1.38, "parting_C3–C4_Å": 3.14, "bonded": "C to 2 Rh (×2); C to 4 Rh"}}, "at_the_top": {"bonds_to_the_slab_Å": {"C1–Rh(s)": [2.04, 2.07], "C3–Rh(s)": [1.97, 2.1, 2.51, 2.53], "C4–Rh(s)": [1.89]}, "own_bonds_Å": {"C1–H2": 1.09, "C1–C3": 1.4, "C3–C4": 1.77, "C4–O5": 1.17}, "bader_charge_e": -0.47, "bader_charges_e": {"C1": -0.22, "H2": 0.11, "C3": -0.26, "C4": 0.97, "O5": -1.06}, "work_function_eV": {"clean": 5.37, "with_it": 5.4}, "d_band_centre_of_the_bonded_atoms_when_clean_eV": -1.69, "largest_move_of_a_slab_atom_Å": 0.26, "wavenumbers_cm-1": "527i 55 98 257 325 359 383 422 496 548 667 931 1201 1872 3051", "structure_Å": "C1 0.00 0.00 1.57; H2 -0.48 -0.06 2.55; C3 1.36 -0.01 1.26; C4 2.46 -1.14 2.07; O5 2.71 -1.21 3.21; Rh(s) -0.39 -1.37 0.08; Rh(s) -0.43 1.33 0.08; Rh(s) 2.42 -1.49 0.22; Rh(s) 2.31 1.29 0.11"}}, "run_times": ["a search for a fragment's poses with the learned potential PET-MAD (85 atoms): 775 s on 16 vCPUs (Intel Xeon).", "a search for a step's saddles with the learned potential PET-MAD (85 atoms): 1,104 s on 16 vCPUs (AMD EPYC).", "rev-vdW-DF2 search for a saddle and its ends in our DFT code, with the learned potential PET-MAD choosing the steps (85 atoms): 600 s on 16 vCPUs (AMD EPYC).", "rev-vdW-DF2 relaxation of a slab in our DFT code (80 atoms): 67 s on 16 vCPUs (Intel Xeon).", "rev-vdW-DF2 single point on a slab in our DFT code, with a search for lower electronic states, 3 runs (80 to 85 atoms): 36 to 528 s each on 16 vCPUs (AMD EPYC, Intel Xeon).", "r²SCAN+rVV10 single point on a slab in our DFT code, with a search for lower electronic states, 2 runs (80 to 85 atoms): 157 to 282 s each on 16 vCPUs (AMD EPYC).", "optB88-vdW single point on a slab in our DFT code, with a search for lower electronic states, 2 runs (80 to 85 atoms): 79 to 129 s each on 16 vCPUs (AMD EPYC, Intel Xeon).", "RPBE single point on a slab in our DFT code, with a search for lower electronic states, 2 runs (80 to 85 atoms): 94 to 153 s each on 16 vCPUs (Intel Xeon).", "searches for saddles and their ends with a learned potential, and not DFT (85 atoms): 17 s on one shared H100.", "rev-vdW-DF2 force constants of an adsorbate by finite differences in our DFT code (85 atoms): 826 s on 16 vCPUs (Intel Xeon)."]}